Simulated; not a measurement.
{"formula": "Sb2Se3", "space_group": "Pnma", "property": "orbital make-up of the electronic states", "method": {"name": "r²SCAN+rVV10, with Löwdin's projections of the states", "program": "our DFT code", "known_error": "In our tests on 61 crystals, our DFT code and VASP agreed within 0.05 eV on a centre and 1 point on a share nine times in ten, but another choice of orbitals often changes a share by 10 to 60% of itself, and typically moves a centre by 0.1 eV, or by 0.3 for an early metal's d and 0.7 for a metal's p."}, "notes": ["Our DFT code projects the states on free atoms' orbitals, made orthogonal by Löwdin's method, and our own script averages over energy, so counts and shares are approximate.", "A shell's centre is the mean energy of the middle 80% of its filled states, over all its element's atoms, and its marks are the means around their 10% and 90% points. Its count includes its share of the bonds, so a formally empty shell has one too.", "Energies are from the valence-band top, and states are counted down to −17 eV. A shell may have gaps between its marks, so its centre is a mean and needn't be a level. Weight in a distant band can pull a mark far out, and the centre too.", "The shares of the highest filled and the lowest empty state are means over any states that are degenerate with them. Those within 0.3 eV can differ, since a flatter band nearby can outweigh that state.", "The rest of the states lies in shells that aren't named, such as most elements' outer s, or in no orbital, as between the atoms.", "These states are calculated without spin–orbit coupling, which would split Sb 5p and Se 4p.", "The remaining notes are on the crystal's structure and ground state.", "A crystal with this formula and space group has been made, but this one began from another, predicted structure, and needn't have the same arrangement of atoms."], "caution": "The crystal's structure or ground state is in some doubt; see the notes after the results.", "values": {"filled_shells": {"Sb 5s": {"electrons_per_atom": 1.9, "centre_eV": -8.76, "lower_mark_eV": -13.5, "upper_mark_eV": -2.3}, "Sb 5p": {"electrons_per_atom": 2.6, "centre_eV": null, "lower_mark_eV": null, "upper_mark_eV": -1.6}, "Se 4p": {"electrons_per_atom": 4.4, "centre_eV": -2.64, "lower_mark_eV": -6.0, "upper_mark_eV": -0.7}}, "shares_within_0.3_eV_of_the_valence_band_top_percent": {"Se 4p": 86, "Sb 5p": 6, "Sb 5s": 6, "the rest": 2}, "shares_within_0.3_eV_of_the_conduction_band_bottom_percent": {"Sb 5p": 54, "Se 4p": 21, "Sb 5s": 5, "the rest": 19}, "shares_of_the_highest_filled_state_percent": {"Se 4p": 73, "Sb 5s": 13, "Sb 5p": 11, "the rest": 3}, "shares_of_the_lowest_empty_state_percent": {"Sb 5p": 59, "Se 4p": 14, "Sb 5s": 5, "the rest": 22}}, "structure": {"cell": {"a": 12.352, "b": 3.83, "c": 12.606}, "sites": [["Sb", "4c", 0.0253, 0.25, 0.2429], ["Sb", "4c", 0.2585, 0.25, 0.0665], ["Se", "4c", 0.3853, 0.25, 0.5311], ["Se", "4c", 0.2333, 0.25, 0.2709], ["Se", "4c", 0.5165, 0.25, 0.8826]], "relaxed_in": "r²SCAN+rVV10", "starting_structure": "a calculated one from the Alexandria database"}, "ground_state": {"method": "r²SCAN+rVV10", "program": "our DFT code", "energy_above_hull_meV_per_atom": 68, "magnetic_order": "none"}, "notes_on_the_results": {"notes": ["Part of Sb 5p lies far down, among the s bands, which pull its lower mark down to −10.9 eV, and can pull its centre too, which comes out at −3.96 eV, so neither is given as a value.", "The remaining notes are on the crystal's structure and ground state.", "The crystal's relaxation moved far from the starting structure.", "The crystal lies 68 meV per atom above another structure of this formula, a measured one (COD 1537807) in space group Pnma too but with its atoms arranged differently.", "In r²SCAN+rVV10, a gap as narrow as this crystal's is often half the real one, or less."]}, "run_times": {"this_property": ["Our DFT code, r²SCAN+rVV10 single point with density of states (20 atoms, 72 k-points, 375-point k-mesh for the density of states): 63 s on 16 vCPUs (AMD EPYC)."]}}